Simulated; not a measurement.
{"formula": "MnRuAs2", "space_group": "Pmn2_1", "property": "magnetocrystalline anisotropy and orbital moments", "method": {"name": "r²SCAN with spin–orbit coupling, in the projected form, by second variation, summed by tetrahedra, without the spins' canting", "program": "dft", "known_error": "On 20 ferromagnetic metals in our tests, given their measured structures and orders, it had the measured easy direction for 16 and the anisotropy constant within a factor of two for 10, but another order can reverse its sign. r²SCAN has no unique form for spins that can tilt. On 60 random magnets with small cells, in the DFT code but with smearing, older PAW data and coarser k-meshes, the spin–orbit part in its multicollinear form, which we trust less, differed from the projected form's by a median of 21%, and had the other sign for 6."}, "notes": ["The anisotropy field is 2K/M, the magnetic hardness is √(K/μ₀M²), and the bound on the energy product is for a coercivity as large as that field.", "The anisotropy is for 0 K, and includes the dipolar energy. We haven't tested the orbital moments against measurements.", "An element's sites are numbered as they come in the structure.", "The remaining notes are on the crystal's structure and ground state.", "r²SCAN can give a metal moments that are too large, or that the real one lacks, and can choose the wrong order."], "structure": {"cell": {"a": 3.698, "b": 5.541, "c": 6.134}, "sites": [["Mn", "2a", 0, 0.238, 0], ["Ru", "2a", 0, 0.7515, 0.1024], ["As", "2a", 0, 0.0651, 0.3881], ["As", "2a", 0, 0.544, 0.7154]], "relaxed_in": "r²SCAN", "starting_structure": "a calculated one, made by putting other elements into a structure from the Materials Project or the Crystallography Open Database and relaxing it with the learned potential PET-OMat"}, "values": {"anisotropy_constant_MJ_per_m3": 0.73, "anisotropy_energy_meV_per_magnetic_atom": 0.28, "easy_axis": "c", "hard_axis": "b", "direction_is_clear_of_the_k_point_error": true, "anisotropy_field_T": 3.1, "magnetic_hardness_parameter": 1.62, "bound_on_the_energy_product_kJ_per_m3": 69, "spin_magnetisation_T": 0.59, "orbital_moments_μB": {"spins along c": {"Mn": 0.028, "As1": 0.001, "As2": 0.005}, "spins along a": {"Mn": 0.032, "As1": 0.003, "As2": 0.005}}}, "ground_state": {"method": "r²SCAN", "program": "dft", "energy_above_hull_meV_per_atom": 54, "magnetic_order": "ferromagnetic"}, "notes_on_the_results": {"notes": ["Spin–orbit coupling is added to the collinear state by second variation. In r²SCAN the spin moments within atomic spheres are Mn 3.39, As1 −0.14, As2 −0.10 μB.", "The easiest direction is c. Spins along a cost 0.285 meV per magnetic atom more, and along b, the hardest, 0.446. The barrier between the first two is K = 0.73 MJ/m³, to within about 0.05 from the k-points and how they are summed.", "In meV per magnetic atom, the energy along a less that along c is made of +0.261 from spin–orbit coupling in second variation with smearing, +0.041 from removing the smearing and −0.017 from the dipolar fields between the atoms (without a sample's shape). Half the change in each element's spin–orbit energy is Mn −0.081, Ru +0.297, As +0.059. That splits what two elements cause together equally between them, and would add up to the first part if second order were exact.", "Orbital moments are means over a site's atoms, projected on orthogonalised (Löwdin) atomic orbitals, in second variation, and positive where parallel to the atom's spin.", "The dipolar part is summed over the spin density of the run without spin–orbit coupling. It leaves out each atom's field on itself, taking an atom to be all the points that lie nearest to it. With touching spheres as the atoms, it would be −0.019 meV per magnetic atom, in place of −0.017.", "In its projected form, r²SCAN sees the spin density only along the direction that is being tested, so a tilt of the spins away from that direction has no exchange field. Symmetry lets the spins cant when they lie along some of these directions. The projected form leaves out the energy of that canting, which can exceed the whole anisotropy, and reverse its sign.", "The finest k-mesh has 10,206 points. The directions' energies are summed on it by tetrahedra, which have no smearing but converge more slowly with the k-mesh. The density, the spin and orbital moments and the elements' shares have a Gaussian smearing of 0.1 eV. The PAW data and the cutoff, of 528 eV, are the defaults of the DFT code."]}, "run_times": {"this_property": ["r²SCAN single point (8 atoms, 378 k-points, spin-polarised): 60 s on 4 vCPUs (Intel Xeon).", "NumPy and SciPy, dipolar sum over the spin density: 5 s on 4 vCPUs (Intel Xeon).", "r²SCAN single point with force-theorem magnetic anisotropy, continued from the converged state, 2 runs (8 atoms, 378 k-points, spin-polarised): 13 min (3,024-point k-mesh for the non-self-consistent bands) and 25 min (10,206-point k-mesh for the non-self-consistent bands) on 4 vCPUs (Intel Xeon).", "Together these used 2.6 vCPU-hours."]}}